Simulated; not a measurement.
{"formula": "KHg(SCN)3", "space_group": "P2_1/m", "property": "band gap", "method": {"name": "HSE06, without phonons or spin–orbit coupling, but for the values that name the coupling", "program": "dft", "known_error": "In our tests on 150 semiconductors to which it gave 1 to 4 eV, HSE06 missed the measured gap by 0.3 eV on average, and was up to about 1 eV too narrow in ionic ones."}, "notes": ["The change that spin–orbit coupling makes to the gap is from HSE06 made self-consistent with it.", "Coordinates of k are in the reciprocal axes of the conventional cell."], "structure": {"cell": {"a": 11.028, "b": 4.073, "c": 11.386, "beta": 115.49}, "sites": [["K", "2e", 0.2118, 0.25, 0.0957], ["Hg", "2e", 0.7753, 0.25, 0.3559], ["C", "2e", 0.4744, 0.25, 0.8559], ["C", "2e", 0.704, 0.25, 0.599], ["C", "2e", 0.9672, 0.25, 0.2146], ["N", "2e", 0.5874, 0.25, 0.8758], ["N", "2e", 0.7665, 0.25, 0.7118], ["N", "2e", 0.9405, 0.25, 0.1037], ["S", "2e", 0.0073, 0.25, 0.3726], ["S", "2e", 0.3145, 0.25, 0.829], ["S", "2e", 0.6063, 0.25, 0.4404]], "relaxed_in": "r²SCAN", "starting_structure": "a measured one from the Crystallography Open Database"}, "values": {"band_gap_eV": 3.08, "gap_type": "indirect", "valence_top_at": "zone-boundary point k = (0.5, 0, −0.5)", "conduction_bottom_at": "zone-boundary point k = (0, 0, 0.5)", "least_direct_gap_eV": 3.18, "least_direct_gap_at": "zone-boundary point k = (0, 0, 0.5)", "band_gap_with_spin_orbit_eV": 3.09, "least_direct_gap_with_spin_orbit_eV": 3.18}, "ground_state": {"method": "r²SCAN", "program": "dft", "energy_above_hull_meV_per_atom": 247, "band_gap_eV": 2.35, "band_gap_with_spin_orbit_eV": 2.35, "magnetic_order": "none"}, "run_times": {"this_property": ["HSE06 single point with band energies (22 atoms, 20 k-points, bands at 4 k-points): 21 s on 32 vCPUs (AMD EPYC).", "HSE06 single point with band energies (22 atoms, 12 k-points, bands at 2 k-points): 19 s on 16 vCPUs (AMD EPYC).", "HSE06+SOC single point with band energies (22 atoms, 12 k-points, bands at 2 k-points): 60 s on 32 vCPUs (AMD EPYC).", "Together these used 48 vCPU-minutes."]}}